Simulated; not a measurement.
{"formula": "NaB3O5", "space_group": "P2_1/c", "property": "relaxed structure and ground state", "method": {"name": "PBEsol", "program": "dft", "in_general": "The crystal is relaxed with density functional theory in a plane-wave PAW code, using PBEsol, a GGA functional, with spin. DFT starts from a learned potential's guess (PET-MAD or PET-OMat) where that lies near the starting structure, and from the starting structure too where the guess goes far. A few collinear magnetic orders are tried wherever a moment survives, and the relaxation keeps the starting symmetry unless such an order lowers it. All this is at 0 K, for perfectly ordered crystals, without zero-point energy, spin–orbit coupling, a Hubbard U or long-range dispersion forces."}, "structure": {"cell": {"a": 9.019, "b": 11.082, "c": 12.122, "beta": 90.56}, "sites": [["Na", "4e", 0.0613, 0.1654, 0.2139], ["Na", "4e", 0.3892, 0.0905, 0.0779], ["Na", "4e", 0.405, 0.6311, 0.0629], ["B", "4e", 0.0131, 0.2211, 0.9182], ["B", "4e", 0.1458, 0.6038, 0.4633], ["B", "4e", 0.2055, 0.6196, 0.6633], ["B", "4e", 0.249, 0.1582, 0.4626], ["B", "4e", 0.2756, 0.1158, 0.6742], ["B", "4e", 0.2892, 0.5391, 0.8449], ["B", "4e", 0.3229, 0.5436, 0.3107], ["B", "4e", 0.3569, 0.1679, 0.8585], ["B", "4e", 0.3628, 0.74, 0.7872], ["O", "4e", 0.0192, 0.6755, 0.4774], ["O", "4e", 0.061, 0.6788, 0.6729], ["O", "4e", 0.1147, 0.1903, 0.402], ["O", "4e", 0.176, 0.5757, 0.3565], ["O", "4e", 0.2218, 0.5196, 0.7447], ["O", "4e", 0.223, 0.1631, 0.5796], ["O", "4e", 0.2277, 0.5684, 0.5529], ["O", "4e", 0.3007, 0.5034, 0.1956], ["O", "4e", 0.3072, 0.0399, 0.4294], ["O", "4e", 0.3, 0.202, 0.7569], ["O", "4e", 0.3191, 0.714, 0.6822], ["O", "4e", 0.3523, 0.6526, 0.8689], ["O", "4e", 0.3692, 0.2503, 0.4422], ["O", "4e", 0.3959, 0.0503, 0.8782], ["O", "4e", 0.4194, 0.6497, 0.3149]], "relaxed_in": "PBEsol", "starting_structure": "a measured one from the Crystallography Open Database", "before_relaxation": {"space_group": "P2_1/c", "cell": {"a": 8.99, "b": 11.033, "c": 12.107, "beta": 90.5}, "sites": [["Na", "4e", 0.0594, 0.161, 0.2141], ["Na", "4e", 0.3858, 0.0949, 0.0805], ["Na", "4e", 0.3992, 0.63, 0.0638], ["B", "4e", 0.0154, 0.2197, 0.9165], ["B", "4e", 0.1452, 0.6018, 0.4649], ["B", "4e", 0.2049, 0.6195, 0.6643], ["B", "4e", 0.2488, 0.1577, 0.4641], ["B", "4e", 0.2773, 0.1189, 0.6741], ["B", "4e", 0.286, 0.5403, 0.8471], ["B", "4e", 0.3214, 0.5399, 0.3115], ["B", "4e", 0.3603, 0.1726, 0.8572], ["B", "4e", 0.3601, 0.7412, 0.7882], ["O", "4e", 0.0177, 0.6729, 0.4795], ["O", "4e", 0.0598, 0.6797, 0.6742], ["O", "4e", 0.1157, 0.1913, 0.4008], ["O", "4e", 0.1735, 0.5718, 0.3593], ["O", "4e", 0.221, 0.5198, 0.7472], ["O", "4e", 0.2231, 0.1664, 0.5803], ["O", "4e", 0.2273, 0.5677, 0.5546], ["O", "4e", 0.2973, 0.5009, 0.1969], ["O", "4e", 0.3031, 0.0365, 0.4326], ["O", "4e", 0.3084, 0.2056, 0.7545], ["O", "4e", 0.3193, 0.7147, 0.6837], ["O", "4e", 0.3477, 0.6555, 0.8709], ["O", "4e", 0.3723, 0.2457, 0.4408], ["O", "4e", 0.3953, 0.0541, 0.8796], ["O", "4e", 0.4169, 0.6472, 0.3163]]}}, "values": {"volume_Å3_per_atom": 11.22, "density_g_per_cm3": 2.23, "formation_energy_eV_per_atom": -2.443, "band_gap_eV": 5.31, "least_direct_gap_eV": 5.31, "magnetic_order": "none"}, "measured": ["The calculation began from the structure of COD 2107353 (Krogh-Moe, Acta Crystallographica Section B, 1972)."], "notes_on_the_results": {"notes": ["Relaxed NaB₃O₅: space group P2_1/c, 108 atoms in the primitive cell, 11.22 Å³ per atom, 2.23 g/cm³", "Neighbours: Na1 has 7 O at 2.34 to 2.90 Å. Na2 has 6 O at 2.25 to 2.81 Å [1 more O at 3.12 Å]. Na3 has 6 O at 2.35 to 2.79 Å [1 more O at 3.06 Å]. B1, B2, B5, B6, B8 and B9 have 3 O at 1.34 to 1.41 Å. B3, B4 and B7 have 4 O at 1.44 to 1.51 Å. O1, O2, O3, O4, O7, O8, O11, O12 and O15 have 2 B at 1.36 to 1.49 Å (119 to 132° apart) and 1 Na at 2.25 to 2.50 Å. O5, O9 and O14 have 2 B at 1.36 to 1.49 Å (117 to 138° apart) and 2 Na at 2.46 to 2.81 Å. O6 and O10 have 2 B at 1.34 to 1.44 Å (120 to 140° apart) and 1 Na at 2.65 to 2.90 Å. O13 has 2 B at 1.36 and 1.51 Å (121° apart) and 2 Na at 2.42 and 2.43 Å. The shortest Na–B distance is 2.81 Å and Na–Na 3.41 Å.", "Formation energy: −2.443 eV per atom, from bcc Na (space group Im-3m), α-rhombohedral B (space group R-3m) and O₂ molecules.", "Magnetism: no moments survive from a start with parallel spins.", "Band gap (PBEsol): 5.31 eV, direct, at Γ."]}, "run_times": {"this_calculation": ["The learned potential PET-MAD, first guess at the structure, which DFT may not use (108 atoms): 37 s on 4 vCPUs (Intel Xeon).", "PBEsol single point, 2 runs (108 atoms): 22 s (36 k-points) and 40 s (12 k-points, spin-polarised) on 16 vCPUs (AMD EPYC).", "PBEsol relaxation (108 atoms, 12 k-points, 9 steps): 1.9 min on 16 vCPUs (AMD EPYC).", "PBEsol single point with band energies, 2 runs (108 atoms, 12 k-points): 26 s (bands at 5 k-points) and 66 s (bands at 56 k-points) on 16 vCPUs (AMD EPYC).", "Together these used 73 vCPU-minutes."]}}